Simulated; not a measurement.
{"formula": "Y3Mg2RhIr2Zn", "space_group": "Amm2", "property": "relaxed structure and formation energy", "method": {"name": "r²SCAN", "program": "our DFT code", "known_error": "On alloys and other crystals with few anions or none in our tests, it missed measured formation enthalpies by 0.05 eV per atom and volumes by 1.5% on average. Its competing phases and elements may have used any of our builds. Put on one zero, their energies agreed within 0.13 meV per atom in nine of ten, but about one magnetic run in fifty ended in another state."}, "notes": ["A learned potential took the relaxation's first steps, and DFT finished it. No distortion of lower symmetry was looked for, except any that an order of spins or orbitals brings, so the crystal may be unstable against one.", "The values with spin–orbit coupling rest on a further run, with no atom moved. All the others leave it out. In our tests on six compounds, our DFT code and VASP differed by 0.01 eV per atom on average in the coupling's effect on the formation energy.", "The hull is built from a list of measured and predicted phases of these elements, in the same method. Most of those were relaxed by a learned potential and then loosely by DFT, which in a few left the potential's cell as it was.", "In our tests the cohesive energies of 22 transition metals missed by 0.4 eV per atom on average, and a compound carries its elements' errors in proportion.", "The states at the Fermi level are averaged over about 0.1 eV.", "A label such as Y1 counts that element's sites, in the structure's order.", "The formation energy is relative to hcp Y (ferromagnetic in r²SCAN, unlike the real metal; the moments lower that metal by about 40 meV per Y atom), hcp Mg, fcc Rh, fcc Ir and hcp Zn.", "Our list of phases has no other structure of this formula, so none was compared."], "structure": {"cell": {"a": 3.996, "b": 12.455, "c": 7.188}, "sites": [["Y", "2a", 0, 0, 0], ["Y", "4d", 0, 0.2016, 0.3666], ["Mg", "4e", 0.5, 0.1204, 0.6965], ["Rh", "2a", 0, 0, 0.5623], ["Ir", "4e", 0.5, 0.1667, 0.0743], ["Zn", "2b", 0.5, 0, 0.3293]], "relaxed_in": "r²SCAN", "before_relaxation": {"source": "a calculated one from the Open Quantum Materials Database", "space_group": "Amm2", "cell": {"a": 4.017, "b": 12.527, "c": 7.223}, "sites": [["Y", "2a", 0, 0, 0], ["Y", "4d", 0, 0.2016, 0.3688], ["Mg", "4e", 0.5, 0.1217, 0.6994], ["Rh", "2a", 0, 0, 0.5684], ["Ir", "4e", 0.5, 0.1668, 0.077], ["Zn", "2b", 0.5, 0, 0.331]]}}, "values": {"formation_energy_eV_per_atom": -0.714, "energy_above_hull_meV_per_atom": 13, "cohesive_energy_eV_per_atom": 4.82, "band_gap_eV": 0.0, "states_at_fermi_level_per_eV_per_atom": 0.48, "unenhanced_sommerfeld_coefficient_mJ_per_K2_per_mol_of_atoms": 1.14, "density_g_per_cm3": 8.06, "volume_Å3_per_atom": 19.88, "magnetic_order": "none", "formation_energy_with_spin_orbit_eV_per_atom": -0.698, "band_gap_with_spin_orbit_eV": 0.0, "states_at_fermi_level_with_spin_orbit_per_eV_per_atom": 0.48, "dimensions_of_bonding": 3, "is_polar": true, "nearest_neighbours_Å": {"Rh–Zn": 2.61, "Mg–Rh": 2.68, "Ir–Zn": 2.77, "Y–Rh": 2.88, "Y–Ir": 2.93}, "neighbours": {"Y1": "4 Ir at 2.93 Å, 2 Zn at 3.10 Å, 1 Rh at 3.15 Å, 4 Mg at 3.32 Å and 2 Y at 3.64 Å", "Y2": "1 Rh at 2.88 Å, 4 Ir (2 at 2.93 and 2 at 2.99 Å), 2 Zn at 3.22 Å, 4 Mg (2 at 3.23 and 2 at 3.26 Å) and 1 Y at 3.64 Å", "Mg": "2 Rh at 2.68 Å, 2 Ir at 2.78 and 2.79 Å, 1 Mg at 3.00 Å, 1 Zn at 3.04 Å and 6 Y (2 at 3.23, 2 at 3.26 and 2 at 3.32 Å)", "Rh": "2 Zn at 2.61 Å, 4 Mg at 2.68 Å and 3 Y (2 at 2.88 and 1 at 3.15 Å)", "Ir": "1 Zn at 2.77 Å, 2 Mg at 2.78 and 2.79 Å and 6 Y (4 at 2.93 and 2 at 2.99 Å)", "Zn": "2 Rh at 2.61 Å, 2 Ir at 2.77 Å, 2 Mg at 3.04 Å and 6 Y (2 at 3.10 and 4 at 3.22 Å)"}, "shortest_distances_of_other_pairs_Å": {"Rh–Rh": 4.0, "Ir–Ir": 4.0, "Zn–Zn": 4.0}, "lowest_mixture_of_other_formulas": [{"formula": "YMgIr", "space_group": "Pnma", "share_of_atoms": 0.667, "formation_energy_eV_per_atom": -0.714, "structure_is_from": "OQMD"}, {"formula": "YRhZn", "space_group": "Pnma", "share_of_atoms": 0.333, "formation_energy_eV_per_atom": -0.753, "structure_is_from": "the Materials Project"}], "energy_above_that_mixture_meV_per_atom": 13}, "notes_on_the_results": {"notes": ["No lower state came from starting with parallel spins."]}, "run_times": {"relaxation_and_ground_state": ["The learned potential PET-MAD, first guess at the structure, which DFT may not use (9 atoms): 13 s on 4 vCPUs (AMD EPYC).", "Our DFT code, r²SCAN single point, 5 runs (9 atoms): from 15 s (180 k-points, light settings) to 33 s (480 k-points) on 4 vCPUs (AMD EPYC), summing to 2.0 min.", "Our DFT code, r²SCAN relaxation (9 atoms, 224 k-points, 5 steps): 14 s on 16 vCPUs (AMD EPYC).", "Our DFT code, r²SCAN single point with band energies (9 atoms, 240 k-points, bands at 198 k-points): 12 s on 16 vCPUs (AMD EPYC).", "Our DFT code, r²SCAN single point with density of states (9 atoms, 128 k-points, 1,024-point k-mesh for the density of states): 13 s on 16 vCPUs (AMD EPYC).", "Our DFT code, r²SCAN+SOC single point with density of states (9 atoms, 128 k-points, 1,024-point k-mesh for the density of states): 43 s on 16 vCPUs (AMD EPYC).", "Together these used 31 vCPU-minutes."]}}